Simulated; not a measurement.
{"formula": "Nb6RhSn", "space_group": "Pm-3", "property": "Mössbauer parameters", "of": {"nucleus": "119Sn"}, "method": {"name": "r²SCAN", "program": "dft", "known_error": "In our tests its isomer shifts missed 27 measured ones by 0.12 mm/s on average, and its splittings were typically a quarter off, and too large for tin(II)."}, "notes": ["The parameters are for atoms at rest. Velocities are for the γ ray of 23.87 keV.", "The isomer shift is against CaSnO₃ or SnO₂, from the density at the nucleus by a straight line that is fitted to the measured shifts of 27 sites. How well it ranks similar crystals hasn't been tested.", "The values leave out spin–orbit coupling."], "values": {"sites": {"Sn": {"isomer_shift_mm_per_s": 1.45, "quadrupole_splitting_mm_per_s": 0}}}, "structure": {"cell": {"a": 5.223}, "sites": [["Nb", "6f", 0.2421, 0, 0.5], ["Rh", "1a", 0, 0, 0], ["Sn", "1b", 0.5, 0.5, 0.5]], "relaxed_in": "r²SCAN", "starting_structure": "a calculated one from the Open Quantum Materials Database"}, "ground_state": {"method": "r²SCAN", "program": "dft", "energy_above_hull_meV_per_atom": 52, "magnetic_order": "none"}, "notes_on_the_results": {"notes": ["By Löwdin's projections, Sn's valence shell holds 1.19 s and 2.98 p electrons. These counts move charge from anions to cations, so they compare only between sites with like neighbours, and to about 0.03 electron. In a few test crystals an s electron was worth about +3.6 mm/s of shift, and a p electron −0.4."]}, "run_times": {"this_property": ["r²SCAN single point with electric field gradients (8 atoms, 2,662 k-points): 10 s on 16 vCPUs (AMD EPYC).", "r²SCAN single point with electric field gradients (8 atoms, 1,372 k-points): 16 s on 4 vCPUs (AMD EPYC).", "r²SCAN single point (8 atoms, 686 k-points): 14 s on 4 vCPUs (AMD EPYC).", "Together these used 4.7 vCPU-minutes."]}}